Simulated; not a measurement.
{"formula": "LaGe2", "space_group": "I4_1/amd", "property": "optical response and colour of a metal", "method": {"name": "r²SCAN", "program": "dft", "known_error": "In our tests on 21 metals, its reflectance near 633 nm missed the measured one by 4 percentage points in the median, but by 19 to 28 in copper, TiN and AuAl₂, and in an earlier test by 38 in VN."}, "notes": ["The spectrum is that of independent particles, without local fields or spin–orbit coupling. The free electrons' damping isn't calculated, but taken as 0.1 eV. The transitions between bands are smeared by 0.1 eV, and their lifetimes, which would smooth peaks and dips, are left out.", "A reflectance is a flat surface's at normal incidence, and the colour is that of its mirror reflection in daylight. They and ε are means over polarisations. The film is free-standing and has that mean ε, and the sunlight is AM1.5G. The sphere is far smaller than the wavelength, and a value for a range is a mean over photon energy.", "r²SCAN misplaces the f levels of La, so the transitions from or to them are unreliable.", "The lowest plasmon is taken as the first energy at which ε₁ rises through zero with an ε₂ under 2, or under 5 if that zero is sharp. The strongest peak of energy loss can lie far higher. Over 8 eV ε₁ often grazes zero, so the plasmon can be many eV wide, and another zero could have counted. Its energy hasn't been tested against measurement."], "values": {"unscreened_plasma_energy_of_free_electrons_eV": 4.24, "least_unscreened_plasma_energy_over_polarisations_eV": 3.97, "polarisation_of_plasmon_and_onset": "along c", "lowest_plasmon_eV": 13.32, "interband_onset_eV": null, "reflectance_percent": {"450 nm": 50, "550 nm": 56, "633 nm": 55, "650 nm": 56}, "permittivity_at_633_nm": {"ε1": -3.4, "ε2": 18}, "interband_ε2": {"0.5 eV": 90, "0.75 eV": 47, "1 eV": 36, "1.25 eV": 32, "1.5 eV": 28, "2 eV": 18, "3 eV": 12, "5 eV": 9.6}, "plasmonic_quality_−ε1/ε2_at_633_nm": 0.19, "colour_CIELAB": {"L*": 79, "a*": -1, "b*": 4, "C*": 5}, "sunlight_absorbed_by_an_opaque_piece_percent": 40, "daylight_through_a_10_nm_film_percent": 26, "width_of_hyperbolic_range_eV": 0.0, "absorption_of_a_small_sphere_in_water_um2_per_um3": {"400 to 700 nm": 17, "700 to 1350 nm": 5.1}, "mean_interband_ε2_from_800_to_2500_nm": 42}, "structure": {"origin_choice": 2, "cell": {"a": 4.321, "c": 15.51}, "sites": [["La", "4a", 0, 0.75, 0.125], ["Ge", "8e", 0, 0.25, 0.2932]], "relaxed_in": "r²SCAN", "starting_structure": "a calculated one from the Materials Project"}, "ground_state": {"method": "r²SCAN", "program": "dft", "energy_above_hull_meV_per_atom": 16, "magnetic_order": "none"}, "notes_on_the_results": {"notes": ["The free electrons' plasma energy is 4.24 eV (4.0 across c and 4.7 along c). The plasmon is given for light polarised along c, where the crystal conducts best. With the transitions between bands, the lowest plasmon lies at 13.32 eV, where that polarisation's ε₁ rises through zero and ε₂, with the free electrons' part, is 0.37.", "For light polarised along c, the ε₂ of the transitions between bands is already over 1 at 0.3 eV, the lowest energy that is looked at, so no onset is given. A clear window, in which it stays under 1 just above the plasmon, is looked for only where the plasmon lies under 5 eV.", "At 633 nm, by axis, ε is −1.1 + 15i across c and −7.9 + 23i along c. Depending on the polarisation, it reflects 50% across c and 63% along c, a contrast of 13 points.", "The absorption of a small sphere of it in water has no strong, clear peak between 0.5 and 5 eV, but rises to 54 μm² per μm³ by 5 eV. The sphere's plasmon needs ε₁ near −3.5 and a small ε₂.", "From 2.05 eV to 3.60 eV, ε₁ is negative for one polarisation and positive for another, and that is the widest of several such stretches. But to count as hyperbolic it has to be larger in size than ε₂ in both, and no such range is 0.05 eV wide. Within that stretch it comes nearest at 3.00 eV, where ε is 1.6 + 13i across c and −3.9 + 11i along c."]}, "run_times": {"this_property": ["r²SCAN single point with independent-particle optics (6 atoms, 400 k-points, 65 empty bands): 7.4 min on 4 vCPUs (AMD EPYC)."]}}